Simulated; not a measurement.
{"formula": "ScFeP", "space_group": "P2_1/m", "property": "Bader charges", "method": {"name": "r²SCAN, with Bader's analysis of the density", "program": "our DFT code", "known_error": "In our tests on over 100 crystals, our DFT code's and VASP's mean charges of an element differed by 0.01 e in the median, and by about 0.3 e at most, in perchlorates, where our DFT code's match a calculation with all the electrons."}, "notes": ["Sites are numbered by element in the order of the structure's list, and are given only where an element's atoms differ by 0.05 e or more.", "A Bader charge is not an oxidation state: in a salt it's usually smaller, and in an alloy it also counts how the atoms share the space.", "Our own script averages the atoms' charges, and gives any maximum of the density on a bond between two like atoms of a non-metal or metalloid to those atoms.", "Electrons between the atoms, as in an electride, count as an atom's unless the density has a maximum there.", "The remaining notes are on the crystal's structure and ground state.", "r²SCAN puts the magnetic metals Cr, Fe and Co too low in energy beside many of their compounds, so one that has been made can seem unstable, most of all where that element is among its competing phases.", "r²SCAN can give a metal moments that are too large, or that the real one lacks, and can choose the wrong order."], "caution": "The crystal's structure or ground state is in some doubt; see the notes after the results.", "structure": {"cell": {"a": 6.483, "b": 3.612, "c": 11.111, "beta": 89.74}, "sites": [["Sc", "2e", 0.0378, 0.25, 0.217], ["Sc", "2e", 0.5393, 0.25, 0.1195], ["Sc", "2e", 0.6494, 0.25, 0.4152], ["Fe", "2e", 0.0018, 0.25, 0.5775], ["Fe", "2e", 0.1258, 0.25, 0.9642], ["Fe", "2e", 0.6387, 0.25, 0.7053], ["P", "2e", 0.2469, 0.25, 0.417], ["P", "2e", 0.2591, 0.25, 0.7512], ["P", "2e", 0.7571, 0.25, 0.9138]], "relaxed_in": "r²SCAN", "starting_structure": "a calculated one from the Alexandria database"}, "values": {"mean_charges_e": {"Sc": 1.54, "Fe": 0.08, "P": -1.62}, "charges_of_unlike_sites_e": {"Fe1": 0.13, "Fe2": 0.11, "Fe3": 0.02, "P1": -1.55, "P2": -1.7, "P3": -1.61}, "mean_basin_volumes_Å3": {"Sc": 10.2, "Fe": 13.1, "P": 20.0}}, "ground_state": {"method": "r²SCAN", "program": "our DFT code", "energy_above_hull_meV_per_atom": 73, "magnetic_order": "ferromagnetic"}, "notes_on_the_results": {"notes": ["The remaining notes are on the crystal's structure and ground state.", "Another structure of this formula, one built by analogy with a form of ScNiP, in space group Pnma, lies 11 meV per atom below the crystal."]}, "run_times": {"this_property": ["Our DFT code, r²SCAN single point with Bader charges (18 atoms, 336 k-points, spin-polarised): 1.9 min on 16 vCPUs (Intel Xeon)."]}}